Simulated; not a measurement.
{"formula": "Sc3InN", "space_group": "Pm-3m", "property": "phonon-limited electrical resistivity", "method": {"name": "Harmonic phonons and their coupling to the electrons by linear response in r²SCAN, without spin–orbit coupling, and then the Boltzmann equation, whose result our own script scales to the converged plasma energy", "program": "dft", "known_error": "In our tests it gave 0.35 to 1.6 times the measured resistivities of 37 compounds, and typically 0.85 times."}, "notes": ["The mesh of phonons stands for a supercell 13 Å wide. The electrons' smearing of 0.4 eV, with which the phonons were calculated, can hide a weak charge-density wave.", "The wire is a square one, whose walls scatter every electron diffusely.", "In our tests on 20 superconductors, λ in r²SCAN was typically 1.5 times the value inferred from experiment."], "caution": "Some of these results are doubtful; see the notes after them.", "structure": {"cell": {"a": 4.455}, "sites": [["Sc", "3c", 0, 0.5, 0.5], ["In", "1a", 0, 0, 0], ["N", "1b", 0.5, 0.5, 0.5]], "relaxed_in": "r²SCAN", "starting_structure": "a measured one from the Crystallography Open Database"}, "values": {"resistivity_300K_microohm_cm": 22, "resistivity_rise_300K_percent_per_K": 0.42, "resistivity_77K_microohm_cm": 1.6, "resistivity_of_8nm_wire_along_best_of_three_axes_300K_microohm_cm": 49, "current_weighted_mean_free_path_300K_nm": 9.8, "drude_lifetime_300K_fs": 26, "electronic_thermal_conductivity_by_wiedemann_franz_300K_W_per_m_K": 34, "plasma_energy_eV": 3.0, "root_mean_square_fermi_speed_1e6_m_per_s": 0.36, "states_of_both_spins_at_fermi_level_per_eV_per_atom": 0.47, "electron_phonon_coupling_lambda": 0.17, "transport_electron_phonon_coupling": 0.19, "phonon_energy_below_which_half_of_the_transport_coupling_lies_meV": 29}, "ground_state": {"method": "r²SCAN", "program": "dft", "energy_above_hull_meV_per_atom": 0, "magnetic_order": "none"}, "notes_on_the_results": {"notes": ["In μΩ cm, the resistivity is 1207 times the transport coupling, λ_tr, over the square of the plasma energy in eV, times 0.87 for how fully 300 K excites the phonons, and times 0.98 for the rest: the current favours the states that scatter least, and the bands change within kT of the Fermi level. The rise with temperature and the value at 77 K are by Ziman's formula, which at 77 K lay 10 to 80% above the full Boltzmann equation in our tests.", "The mean free path isn't scaled to the converged plasma energy, and its convergence with the mesh for the Fermi surface wasn't checked. With an eighth of the points on the mesh for the Fermi surface, the resistivity comes out 1% higher, and the wire's differs by 2%. The full mesh's density of states is within 3% of the converged one. The phonons' own mesh wasn't refined. The phonons were calculated directly at none of the wavevectors that would double the primitive cell, so an instability there could be missed."]}, "run_times": {"this_property": ["r²SCAN single point, 2 runs (5 atoms): 2 s (5×5×5 k-mesh) and 3 s (11×11×11 k-mesh) on 4 vCPUs.", "r²SCAN relaxation (5 atoms, 500 k-points, 2 steps): 4 s on 4 vCPUs (AMD EPYC).", "r²SCAN DFPT electron–phonon coupling with its ground state, Boltzmann resistivity and Eliashberg equations (5 atoms, 9×9×9 k-mesh, 3×3×3 q-mesh, 22×22×22 fine k- and q-mesh): 11 min on 16 vCPUs (AMD EPYC).", "Together these used 2.9 vCPU-hours."]}}